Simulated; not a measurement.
{"formula": "Mg5Ga2", "space_group": "Ibam", "property": "barrier to an atom's migration", "of": {"atom": "Mg", "mechanism": "vacancy", "path": "the easiest"}, "method": {"name": "r²SCAN in a supercell, on paths from nudged elastic bands in the learned potential PET-MAD", "program": "The DFT code, with UPET 0.3.1 and ASE 3.30 for the paths", "known_error": "For vacancies in eight pure metals in our tests, plain r²SCAN missed measured barriers by 0.12 eV on average."}, "notes": ["The barrier is the least energy, above the lowest form of one isolated vacancy, at which the hops that were found join into an endless path. The energy to make the vacancy, its binding to other defects, and zero-point motion are left out.", "The supercell has 56 atoms and repeats every 9.2 Å, with the crystal's lattice held. The vacancy is neutral, since the crystal is a metal.", "The potential's own figures, the neighbours at the saddle and the size corrections come from structures that the learned potential PET-MAD relaxed and DFT didn't. The potential was trained on r²SCAN.", "Each energy has its own size correction, for the strain between the defect and its periodic copies, which the potential finds in a cell of 224 atoms.", "Within one search, any second potential only recalculates the energies, with no atom moved, and its figures aren't given here.", "An element's sites are numbered in the order in which the structure lists them.", "The search follows a limited number of forms and hops, and can miss a lower path.", "Fixed settings of the search for hops, unless a run says otherwise: BFGS relaxes the defect's forms to 0.015 eV/Å or for 150 steps, whichever comes first. Each hop is first relaxed halfway along, in up to 5 of the roomiest ways past the atoms in between. Only hops that may bear on a barrier, and a few more, get a band, by one of those ways. Another way gets one only if its middle lies below that band's top, so a lower way can be missed. A band starts with 5 to 9 images between its ends, and has springs of 1 eV/Å² and the improved tangent. FIRE moves it to 0.3 eV/Å or for 25 steps, and then, with its top image climbing and looser limits for the others, to 0.04 eV/Å or for 80 steps. A band that passes a resting place is split there. A top image that hasn't settled is then moved on its own, by BFGS. A hop is given up if its ends relax to other places, if over 0.12 eV/Å is left on its top image, or if an atom jumps over 2.2 Å between images. In a larger cell BFGS relaxes each form and saddle to 0.01 eV/Å or for 110 steps, with a saddle kept from moving along its unstable mode, or along its band if none is found. It counts as lost there if its fastest atom's distance to one of its 4 nearest neighbours changes by over 0.3 Å. Any band still running 120 minutes into the search is stopped, and so is any relaxation at 180 minutes.", "Fixed settings of the denser bands in PET-MAD: up to 12 hops that still have no saddle, and may decide the easiest path or the barrier that was asked for, get such bands from two starts, and keep the lower. Those have 7 to 35 images between their ends, whatever number the run has set, and springs of 5 eV/Å². FIRE moves them whole for up to 250 steps, and only then do their top images climb, by BFGS. They are given up 220 minutes into the search, and in this potential the search's other two limits on time are 180 minutes longer than usual.", "Fixed settings of DFT's correction of a hop: it takes up to 10 quasi-Newton steps, which start from the potential's force constants and move no atom over 0.2 Å. They end once the next is predicted to change the energy by under 0.02 eV, or 0.06 after the last that is allowed, and that change is added. A saddle whose first forces reach 0.15 eV/Å (rms) is also tested by a step off it, if any step is left."], "values": {"barrier_eV": 0.47, "path_crosses_the_crystal": "in the ac plane", "hops_calculated_in_DFT": [{"between": "Mg1 and Mg3", "length_Å": 3.04, "saddle_above_the_lowest_form_eV": 0.47}, {"between": "Mg3 and Mg3", "length_Å": 3.69, "direction": "in the ac plane", "saddle_above_the_lowest_form_eV": 0.49}, {"between": "Mg2 and Mg2", "length_Å": 3.0, "direction": "along c", "saddle_above_the_lowest_form_eV": 0.52}, {"between": "Mg3 and Mg3", "length_Å": 3.77, "direction": "in the bc plane", "saddle_above_the_lowest_form_eV": 0.54}, {"between": "Mg3 and Mg2", "length_Å": 3.1, "saddle_above_the_lowest_form_eV": 0.57}, {"between": "Mg1 and Mg1", "length_Å": 3.0, "direction": "along c", "saddle_above_the_lowest_form_eV": 0.59}], "energy_above_the_lowest_form_eV": {"Mg1": 0.0, "Mg3": 0.16}, "neighbours_of_the_moving_atom": {"at_the_limiting_saddle": "2 Ga at 2.65 to 2.70 Å and 3 Mg at 2.87 to 3.06 Å", "nearest_other_atom_there": "Ga at 3.18 Å", "nearest_Ga_there_had_they_not_moved": "2.40 to 2.59 Å", "nearest_Ga_when_it_is_on_its_lattice_site": "4 at 2.76 to 3.09 Å"}, "size_correction_in_the_barrier_eV": 0.0, "by_the_learned_potential_alone": {"barrier_eV": null, "energies_along_the_limiting_hop_without_size_correction_eV": [0.0, 0.12, 0.34, 0.43, 0.38, 0.24, 0.13], "limiting_hop_bows_by_Å": 0.1}}, "structure": {"cell": {"a": 6.926, "b": 13.586, "c": 5.996}, "sites": [["Mg", "4a", 0, 0, 0.25], ["Mg", "8g", 0, 0.2324, 0.25], ["Mg", "8j", 0.1547, 0.416, 0], ["Ga", "8j", 0.2363, 0.6222, 0]], "relaxed_in": "r²SCAN", "starting_structure": "a measured one from the Crystallography Open Database"}, "ground_state": {"method": "r²SCAN", "program": "dft", "energy_above_hull_meV_per_atom": 0, "magnetic_order": "none"}, "notes_on_the_results": {"notes": ["As the potential relaxes it, without DFT, the vacancy is lowest at Mg1. It is 0.14 eV higher at Mg3 and 0.27 eV higher at Mg2.", "For the lowest vacancy, the limiting saddle, the other form and the other saddles, DFT's energy is that of a structure which the potential relaxed and DFT didn't, since DFT's forces on it were already small. The path that was followed crosses the crystal along c. With other hops, which only the potential followed here and puts no higher than the limiting one, a path crosses the crystal in the ac plane. Only hops between Mg's own sites were tried, though in an alloy a path through another element's may be lower.", "On the potential's vacancy and saddle, r²SCAN found forces of 0.02 eV/Å (rms), for which the change from relaxing, under 0.02 eV, was only estimated.", "Of 11 candidate hops, the potential has a finished band for 9. With no correction for the cell's size, it has the limiting hop's top at 0.43 eV. The lowest hops that this calculation left to the potential are one from Mg3 to Mg3, of 3.13 Å along ⟨210⟩, with its top at 0.23 eV; one from Mg1 to Mg2, of 3.16 Å along b, at 0.51 eV; one from Mg2 to Mg2, of 3.50 Å in the ab plane, at 0.72 eV. Those with no finished band include one from Mg3 to Mg2, of 3.47 Å, whose roughly relaxed middle lies at 0.81 eV.", "No barrier is given for all three directions, since the lowest path that was found between Mg's own sites needs a hop of 3.16 Å, while Ga's lie 2.76 Å from them, so that a cycle of jumps through those, which isn't tried, may be lower.", "The potential's own barrier has no value, since the lowest path that was found between Mg's own sites needs a hop of 3.13 Å, while Ga's lie 2.76 Å from them, so that a cycle of jumps through those, which isn't tried, may be lower. Taken as they stand, its energies give 0.44 eV."]}, "run_times": {"this_property": ["The learned potential PET-MAD, relaxations and nudged elastic bands for a vacancy's hops, then single points of the smaller cell in PET-OMat (55 atoms, at least 9 paths, minima and saddles relaxed again with 223 atoms): 2.6 min on 16 vCPUs (Intel Xeon).", "The learned potential PET-MAD, finite-difference Hessian to precondition DFT's steps, 8 runs (55 atoms): 33 to 68 s each on 4 vCPUs, summing to 6.6 min.", "r²SCAN single point, 8 runs (55 atoms, 63 k-points): 51 s to 2.0 min each on 16 vCPUs, summing to 11 min.", "Together these used 4.2 vCPU-hours."]}}